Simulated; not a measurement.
{"step": "CHCCHCH(C)O* → CHCCH* + CCHO*", "face": "Mo(111)", "about": "Part of a network of reactions for the thermal atomic layer deposition of Mo on itself. The slab was cut from the crystal at rev-vdW-DF2's lattice (a = 3.149 Å), and is 9.7 Å thick, with its lowest 50% of atoms held. In rev-vdW-DF2 its surface energy is 8% above that of the lowest face that was tried, (110). In rev-vdW-DF2's tests of this slab with Cl, CO and an adatom, a finer k-mesh than the energies' moved an energy of adsorption by up to 0.03 eV (1.5%), a wider cell (where the site was the same) by 0.010 eV (0.6%), and more held layers by 0.06 eV (3.7%), where the percentages are of those energies' mean size.", "method": "Plane-wave PAW DFT in our DFT code. rev-vdW-DF2 made the structures and vibrations, from starts that learned potentials proposed, and r²SCAN+rVV10, optB88-vdW and RPBE are single points on those structures. optB88-vdW is close kin to rev-vdW-DF2, so their agreement shows little, and RPBE has no dispersion, so it binds large fragments too weakly. A star marks what is adsorbed. Each fragment is alone in its cell on a clean face, where a film that grows is crowded and rough. Energies are electronic, with no zero-point energy unless they say so. The slab is Mo84, with its lowest 42 atoms held, in a cell of 1.20 nm² by 25 Å, with a dipole correction. Its k-mesh is 2×2 shifted for structures and 3×3 shifted for energies, which are extrapolated from a Gaussian smearing of 0.2 eV. Each energy had a search for lower electronic states. rev-vdW-DF2's also tested for a magnet, and the other methods have spin only where it found one. Wavenumbers are with the slab held still, so by the reduced mass the stretch of a bond to one of its atoms is too low, by up to about half where that atom is much the lighter. Reactants and products are each at their lowest found, and apart, from runs that aren't among those timed here. Atoms count as bonded within 1.22 times the sum of their covalent radii plus 0.1 Å, and hollows of different stacking aren't told apart.", "search": "The learned potential PET-MAD began 18 scans and 40 guesses with the bonds half made, and refined the lowest, which it also tried at 24 other places. Another learned potential climbed from 32 copies of the lowest tops. DFT tried 2 of the lowest paths, and a lower one may exist. Moves between sites and conformers are taken to be faster than the step. One calculator jumped between all these structures, which is the likely cause of any warning on its trajectory's energy.", "known_errors": ["Against 15 barriers of small molecules on Ru, Rh, Ir and NiAl, derived from measurements (three are those of functionals that match molecular beams, one of them RPBE), the mean absolute error was 0.41 eV (46% of the mean size) in rev-vdW-DF2, 0.50 (55%) in r²SCAN+rVV10, 0.35 (39%) in optB88-vdW and 0.16 (18%) in RPBE. On average rev-vdW-DF2 put the 7 from the gas 0.56 eV (77%) too low, the 5 splittings on the surface 0.29 eV (31%) too low and the 3 recombinations 0.28 eV (22%) too high. In rev-vdW-DF2, 29 differences between them of over 0.2 eV (0.87 on average) were 58% off, and 86% had the right sign. So rev-vdW-DF2 missed our pass mark (0.2 eV and 25%, with differences under 50% off and 85% right in sign). RPBE met it. Trends between faces are barely tested. No measured case had a halogen, a precursor or a large ligand, or was on Mo or a silicide.", "A random 162 steps were searched again on PET-MAD alone, about three times as hard and from another seed. In rev-vdW-DF2 its top was over 0.1 eV lower (about 14% of a typical barrier) in 24, and that much higher in 11. Only 10 of the lower ones were converged saddles that lead to the products, and those were at most 0.5 eV lower.", "As a test of the program alone, VASP made r²SCAN+rVV10 single points on the same structures for 1099 steps of smaller fragments without spin. Its barriers differed from our DFT code's by a mean 0.004 eV (0.6% of their mean size), and by at most 0.03."], "outcome": "The top is a saddle that was converged on DFT's forces, with a negative curvature along its mode. DFT relaxations from its two sides gave the structures before and after it. Those could stop at 0.05 eV/Å, so either may be a shelf and no true minimum.", "top_above_the_reactants_eV": {"rev-vdW-DF2": 0.57, "r²SCAN+rVV10": 0.61, "optB88-vdW": 0.67, "RPBE": 0.63, "range": "0.10 eV, 16% of their mean size (0.10 eV without RPBE)"}, "reaction_energy_eV": {"rev-vdW-DF2": -0.77, "r²SCAN+rVV10": -0.81, "optB88-vdW": -0.71, "RPBE": -0.76, "range": "0.10 eV, 13% of their mean size (0.10 eV without RPBE)", "signs": "agree"}, "rates": {"about": "By transition-state theory, at kT/h over the highest in free energy of the top and the two sides, with no tunnelling, diffusion or count of equivalent paths. Where two fragments meet, a constant is per site, and is to be multiplied by both coverages. The adsorbate's atoms vibrate harmonically on a rigid slab, with imaginary modes and those under 50 cm⁻¹ raised to that, which understates the entropy of what is loosely bound.", "°C": [200, 300, 400], "forward": {"rev-vdW-DF2_zero_point_change_to_the_top_eV": -0.11, "rev-vdW-DF2_prefactor_over_the_top_at_300_°C_per_s": "1.3e+13", "log10_rate_constant_per_s": {"rev-vdW-DF2": [8.1, 9.0, 9.7], "r²SCAN+rVV10": [7.7, 8.7, 9.4], "optB88-vdW": [7.0, 8.1, 8.9], "RPBE": [7.4, 8.5, 9.3], "range": [1.1, 0.9, 0.8], "range_without_RPBE": [1.1, 0.9, 0.8]}}, "backward": {"rev-vdW-DF2_zero_point_change_to_the_top_eV": -0.03, "rev-vdW-DF2_prefactor_over_the_top_at_300_°C_per_s": "5.9e+12", "log10_rate_constant_per_s": {"rev-vdW-DF2": [-1.2, 1.3, 3.0], "r²SCAN+rVV10": [-2.1, 0.5, 2.4], "optB88-vdW": [-1.7, 0.8, 2.6], "RPBE": [-1.8, 0.8, 2.6], "range": [0.9, 0.8, 0.6], "range_without_RPBE": [0.9, 0.8, 0.6]}}}, "in_rev-vdW-DF2": {"apart": {"CHCCHCH(C)O*": "C to 4 Mo; C to 1 Mo (×2); O to 2 Mo; C to 3 Mo (×2)", "CHCCH*": "C to 3 Mo (×2); C to 4 Mo", "CCHO*": "C to 4 Mo; C to 1 Mo; O to 2 Mo"}, "along_the_path": {"before": {"eV_against_the_top_on_the_structures_mesh": -0.16, "parting_C2–C5_Å": 1.59, "bonded": "C to 4 Mo (×3); C to 1 Mo (×2); O to 1 Mo"}, "top": {"eV_against_the_top_on_the_structures_mesh": 0.0, "parting_C2–C5_Å": 1.91, "bonded": "C to 4 Mo (×3); C to 1 Mo (×2); O to 1 Mo"}, "after": {"eV_against_the_top_on_the_structures_mesh": -1.13, "parting_C2–C5_Å": 3.05, "bonded": "C to 4 Mo (×3); C to 1 Mo; O to 1 Mo; C to 2 Mo"}}, "at_the_top": {"bonds_to_the_slab_Å": {"C1–Mo(s)": [2.11, 2.19, 2.26, 2.3], "C2–Mo(s)": [2.42], "O4–Mo(s)": [1.99], "C5–Mo(s)": [2.06], "C7–Mo(s)": [2.21, 2.33, 2.39, 2.46], "C8–Mo(s)": [2.26, 2.29, 2.3, 2.49]}, "own_bonds_Å": {"C1–C2": 1.54, "C2–H3": 1.1, "C2–O4": 1.38, "C2–C5": 1.91, "C5–H6": 1.09, "C5–C7": 1.45, "C7–C8": 1.48, "C8–H9": 1.13}, "bader_charge_e": -2.99, "bader_charges_e": {"C1": -0.95, "C2": 0.52, "H3": 0.05, "O4": -1.09, "C5": -0.33, "H6": 0.06, "C7": -0.55, "C8": -0.7, "H9": -0.01}, "work_function_eV": {"clean": 4.27, "with_it": 4.16}, "d_band_centre_of_the_bonded_atoms_when_clean_eV": -0.17, "largest_move_of_a_slab_atom_Å": 0.2, "wavenumbers_cm-1": "324i 134 257 287 296 329 369 387 406 464 508 530 573 605 667 697 799 875 949 1022 1057 1093 1145 1243 2659 2943 3041", "structure_Å": "C1 0.00 0.00 0.55; C2 0.96 0.52 1.63; H3 0.54 0.45 2.64; O4 2.24 -0.01 1.59; C5 1.17 2.42 1.67; H6 1.07 2.68 2.73; C7 2.06 3.08 0.75; C8 2.31 4.55 0.73; H9 1.87 5.06 1.63; Mo(s) 0.87 -0.29 -1.51; Mo(s) -1.82 0.17 -0.65; Mo(s) -0.06 2.05 0.06; Mo(s) -0.70 -2.13 0.05; Mo(s) 3.30 -0.77 0.08; Mo(s) 1.66 4.02 -1.41; Mo(s) 2.64 1.57 -0.76; Mo(s) 4.23 3.57 0.04; Mo(s) 3.46 6.00 -0.63; Mo(s) 0.83 6.42 0.04"}}, "run_times": ["a search for a fragment's poses with the learned potential PET-MAD (93 atoms): 704 s on 16 vCPUs (Intel Xeon).", "a search for a step's saddles with the learned potential PET-MAD (93 atoms): 676 s on 16 vCPUs (AMD EPYC).", "rev-vdW-DF2 search for a saddle and its ends in our DFT code, with the learned potential PET-MAD choosing the steps, 2 runs (93 atoms): 623 to 1,326 s each on 16 vCPUs (Intel Xeon).", "rev-vdW-DF2 relaxation of a slab in our DFT code (84 atoms): 71 s on 16 vCPUs (Intel Xeon).", "rev-vdW-DF2 single point on a slab in our DFT code, with a search for lower electronic states, 3 runs (84 to 93 atoms): 55 to 929 s each on 16 vCPUs (AMD EPYC, Intel Xeon).", "r²SCAN+rVV10 single point on a slab in our DFT code, with a search for lower electronic states, 2 runs (84 to 93 atoms): 183 to 313 s each on 16 vCPUs (AMD EPYC).", "optB88-vdW single point on a slab in our DFT code, with a search for lower electronic states, 2 runs (84 to 93 atoms): 81 to 82 s each on 16 vCPUs (AMD EPYC, Intel Xeon).", "RPBE single point on a slab in our DFT code, with a search for lower electronic states, 2 runs (84 to 93 atoms): 81 to 168 s each on 16 vCPUs (AMD EPYC, Intel Xeon).", "searches for saddles and their ends with a learned potential, and not DFT (93 atoms): 19 s on one shared H100.", "rev-vdW-DF2 force constants of an adsorbate by finite differences in our DFT code, 2 runs (93 atoms): 673 to 1,480 s each on 16 vCPUs (AMD EPYC, Intel Xeon)."]}